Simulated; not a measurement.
{"material": "amorphous C₄₀Si₂₅N₁₉H₁₆ at 2.214 g/cm³", "family": "covalent amorphous films", "design": {"base": "C", "second": "Si", "second_percent": 25, "third": "N", "third_percent": 19, "fourth": "H", "fourth_percent": 16, "packing": 79}, "nominal_atomic_percent": {"C": 40.0, "H": 16.0, "N": 19.0, "Si": 25.0}, "method": "One cell of this glass, which learned potentials quenched from the melt and DFT then relaxed. One cell's values scatter about the glass's. Springs hindered gas molecules from forming while it was hot, and where there is Si they also hinder any O from bonding to C or H. The density is an input. So fast a quench leaves far more dangling bonds than a real film has, and the composition may really crystallise or unmix. VASP then calculated the cells in r²SCAN+rVV10 at one k-point, without spin. A cell counts as relaxed if no force is over 0.15 eV/Å. A learned potential proposes how the ions follow a strain or a field, and directions in which it slides are pinned. That can leave one cell's modulus a fifth too high. The moduli are Voigt's averages, an upper bound. Neighbours are counted within 0.4 Å of the sum of their covalent radii but not across four-membered rings, and their means are over the atoms other than hydrogen. The mean bond length averages each kind of bond's median, and leaves out bonds to hydrogen. The formation energy is from the elements' crystals and molecules, whose runs had their own cutoff and k-meshes, with no correction. The electrons' responses are plain r²SCAN's. The spectrum is of independent electrons on a finer mesh, with the empty bands raised by HSE06's shift. The index is at 633 nm, from ε∞ in a finite field, with that spectrum's dispersion. A defect's absorption can pull a cell's index below √ε∞.", "check_against_measurements": {"summary": "Against measurements on deposited films, at their measured densities, this method's mean error, and its root-mean-square error in a change, were: Young's modulus 15% high and 31% (9 cases, and 4 with no value); index 31% high and 76% (10 cases, and 7 with no value); dielectric constant κ 4% low and 23% (13 cases, and 1 with no value). Over amorphous materials of all sorts, they were 1% high and 2% for 50 bond lengths, and 1% high and 13% for 53 coordination numbers. The index did no better than predicting no change. No formation energy or thermal conductivity was compared.", "properties": {"Young's modulus": {"bar": "missed, with an error in a change of 31%, against a bar of 22% and 143% for predicting no change", "least_change_taken_as_resolved": "37%"}, "dielectric constant κ": {"bar": "missed, with an error in a change of 23%, against a bar of 15% and 40% for predicting no change", "least_change_taken_as_resolved": "27%"}, "mean bond length": {"bar": "missed, with an error in a change of 2.7% among films, against a bar of 2% and 22% for predicting no change", "least_change_taken_as_resolved": "4%"}, "mean coordination number": {"bar": "missed, with an error in a change of 13% (15% among films), against a bar of 10% and 69% for predicting no change", "least_change_taken_as_resolved": "17%"}}, "failed": {"refractive index": "an error in a change of 76%, against a bar of 3.5% and 18% for predicting no change"}}, "atoms_in_the_cell": {"C": 46, "H": 18, "N": 22, "Si": 29}, "density_g_per_cm3": 2.214, "youngs_modulus_gpa": 147.838, "mean_coordination": 3.423, "mean_bond_length_angstrom": 1.715, "formation_energy_ev_per_atom": -0.037, "pressure_gpa": -2.181, "bulk_modulus_gpa": 91.385, "shear_modulus_gpa": 60.078, "failures": [], "structure_from_the_learned_potential": {"cubic_cell_side_angstrom": 10.829, "positions_angstrom": {"C": [[6.408, 9.023, 7.369], [1.391, 4.543, 9.165], [3.534, 7.929, 4.571], [9.525, 3.882, 8.098], [2.707, 5.733, 0.756], [8.245, 7.034, 0.622], [9.209, 0.389, 8.041], [6.241, 3.898, 6.573], [4.84, 10.501, 0.619], [0.021, 3.892, 1.721], [1.281, 7.045, 5.595], [8.383, 9.502, 6.049], [9.691, 9.959, 6.037], [10.189, 4.567, 0.425], [6.764, 2.495, 6.329], [2.362, 1.583, 5.313], [5.825, 6.667, 6.926], [4.992, 4.449, 6.299], [8.264, 2.363, 10.525], [8.492, 3.911, 7.168], [3.146, 2.038, 10.757], [10.77, 6.55, 7.729], [9.919, 9.62, 10.696], [0.548, 9.22, 0.114], [2.523, 0.893, 4.31], [2.239, 1.281, 1.087], [7.12, 2.677, 3.92], [10.438, 6.973, 9.18], [8.327, 3.227, 4.554], [2.444, 7.55, 5.105], [8.3, 2.849, 6.07], [3.729, 6.494, 1.333], [10.126, 10.714, 7.117], [7.455, 9.967, 6.989], [4.439, 7.327, 1.952], [6.245, 2.032, 4.986], [7.26, 4.711, 7.106], [1.821, 6.79, 0.028], [7.817, 0.194, 7.867], [5.807, 8.119, 6.576], [6.977, 1.11, 4.096], [7.07, 6.088, 7.276], [8.347, 0.978, 0.055], [0.198, 1.964, 10.093], [4.794, 5.809, 6.542], [0.926, 7.374, 7.099]], "H": [[4.417, 10.721, 7.415], [3.823, 6.22, 6.315], [2.316, 5.035, 8.849], [5.257, 9.533, 0.904], [8.127, 8.663, 5.421], [10.384, 9.588, 5.296], [8.988, 2.027, 6.266], [5.177, 2.045, 4.858], [7.921, 6.715, 7.516], [3.075, 4.9, 0.151], [7.901, 0.68, 4.471], [0.363, 0.025, 7.267], [6.395, 8.843, 8.44], [7.978, 8.382, 9.139], [3.832, 10.345, 0.243], [7.049, 5.564, 9.616], [5.45, 0.046, 10.624], [7.426, 0.42, 10.653]], "N": [[7.7, 10.002, 2.302], [6.593, 7.586, 3.898], [2.27, 4.794, 3.721], [4.867, 0.66, 1.756], [9.411, 8.08, 3.461], [1.628, 8.283, 7.808], [10.371, 5.321, 4.289], [2.823, 2.486, 8.092], [1.236, 4.109, 6.332], [5.41, 4.97, 3.221], [3.957, 3.76, 5.574], [7.362, 4.819, 10.22], [2.28, 9.264, 2.092], [5.709, 2.482, 9.184], [3.898, 2.78, 2.748], [8.081, 4.643, 2.245], [4.866, 0.564, 8.016], [7.302, 7.33, 1.583], [10.669, 0.521, 1.867], [0.811, 6.788, 2.496], [5.943, 3.255, 1.047], [5.049, 9.718, 3.637]], "Si": [[1.802, 2.783, 9.512], [6.03, 6.548, 2.663], [8.482, 5.234, 0.651], [9.674, 3.275, 9.86], [1.13, 5.179, 5.007], [6.382, 1.403, 7.908], [5.368, 8.378, 4.802], [0.265, 4.712, 7.673], [3.229, 1.203, 2.689], [1.309, 10.486, 1.245], [9.109, 10.637, 1.321], [4.513, 2.434, 1.164], [10.557, 7.0, 3.819], [6.21, 10.797, 2.895], [1.436, 5.156, 2.228], [7.887, 8.346, 2.918], [4.111, 1.756, 9.008], [9.813, 0.506, 9.764], [6.588, 3.831, 2.571], [9.41, 4.178, 3.35], [0.474, 2.047, 1.161], [3.695, 8.801, 2.942], [9.068, 8.033, 10.054], [1.156, 8.06, 9.475], [0.422, 5.686, 10.242], [6.729, 3.241, 10.333], [3.898, 4.152, 3.828], [1.275, 7.957, 1.328], [2.602, 3.023, 6.451]]}}, "structure_relaxed_by_dft": {"cubic_cell_side_angstrom": 10.829, "positions_angstrom": {"C": [[6.384, 9.031, 7.396], [1.41, 4.556, 9.16], [3.549, 7.941, 4.559], [9.524, 3.889, 8.112], [2.749, 5.69, 0.756], [8.265, 7.022, 0.631], [9.245, 0.362, 8.001], [6.21, 3.885, 6.619], [4.841, 10.515, 0.644], [0.05, 3.876, 1.73], [1.531, 6.906, 5.837], [8.381, 9.41, 6.08], [9.696, 9.85, 6.032], [10.226, 4.597, 0.453], [6.78, 2.519, 6.341], [2.367, 1.537, 5.306], [5.808, 6.665, 6.936], [4.978, 4.442, 6.295], [8.266, 2.42, 10.603], [8.474, 3.947, 7.221], [3.138, 2.026, 10.743], [10.809, 6.536, 7.738], [9.91, 9.614, 10.678], [0.546, 9.216, 0.105], [2.526, 0.864, 4.289], [2.233, 1.278, 1.064], [7.098, 2.674, 3.919], [10.449, 6.984, 9.192], [8.299, 3.295, 4.562], [2.534, 7.506, 5.224], [8.33, 2.929, 6.046], [3.711, 6.521, 1.343], [10.149, 10.63, 7.091], [7.45, 9.949, 6.992], [4.39, 7.394, 1.959], [6.249, 2.039, 5.013], [7.2, 4.687, 7.217], [1.879, 6.799, 0.041], [7.847, 0.193, 7.834], [5.801, 8.116, 6.594], [6.986, 1.131, 4.1], [7.033, 6.074, 7.337], [8.373, 0.986, 0.01], [0.193, 1.991, 10.076], [4.783, 5.804, 6.529], [1.028, 7.324, 7.191]], "H": [[4.451, 10.732, 7.381], [3.814, 6.211, 6.293], [2.324, 5.058, 8.806], [5.215, 9.537, 0.963], [8.109, 8.525, 5.516], [10.378, 9.45, 5.29], [9.026, 2.112, 6.252], [5.173, 2.02, 4.922], [7.89, 6.693, 7.591], [3.13, 4.898, 0.104], [7.925, 0.708, 4.456], [0.392, 10.73, 7.25], [6.354, 8.857, 8.47], [7.967, 8.361, 9.125], [3.842, 10.383, 0.232], [7.006, 5.62, 9.678], [5.507, 0.03, 10.678], [7.488, 0.405, 10.518]], "N": [[7.647, 10.032, 2.262], [6.585, 7.605, 3.862], [2.279, 4.841, 3.712], [4.85, 0.692, 1.769], [9.353, 8.134, 3.339], [1.66, 8.322, 7.878], [10.357, 5.365, 4.281], [2.827, 2.486, 8.077], [1.221, 4.069, 6.281], [5.392, 5.0, 3.193], [3.942, 3.753, 5.557], [7.376, 4.85, 10.213], [2.238, 9.268, 2.105], [5.726, 2.466, 9.213], [3.877, 2.813, 2.745], [8.108, 4.617, 2.236], [4.883, 0.583, 7.99], [7.238, 7.326, 1.519], [10.659, 0.528, 1.843], [0.799, 6.762, 2.448], [5.904, 3.327, 1.04], [5.042, 9.74, 3.655]], "Si": [[1.795, 2.796, 9.497], [5.977, 6.576, 2.634], [8.513, 5.233, 0.664], [9.662, 3.324, 9.902], [1.151, 5.232, 5.016], [6.419, 1.41, 7.929], [5.376, 8.378, 4.805], [0.28, 4.661, 7.653], [3.197, 1.243, 2.676], [1.286, 10.489, 1.231], [9.085, 10.662, 1.297], [4.502, 2.472, 1.154], [10.308, 6.864, 3.466], [6.192, 10.828, 2.915], [1.459, 5.116, 2.199], [7.8, 8.378, 2.828], [4.12, 1.756, 8.993], [9.817, 0.521, 9.744], [6.587, 3.843, 2.58], [9.403, 4.118, 3.372], [0.462, 2.06, 1.15], [3.654, 8.838, 2.982], [9.07, 8.023, 10.044], [1.18, 8.067, 9.497], [0.445, 5.702, 10.242], [6.741, 3.272, 10.357], [3.893, 4.18, 3.818], [1.284, 7.963, 1.319], [2.589, 3.003, 6.428]]}}, "run_times": ["melt and quenches on learned NEPs in LAMMPS, and an anneal on PET-MAD-S 1.6, 6 runs (113 to 115 atoms): 5,341 to 6,718 s each on 4 vCPUs (AMD EPYC).", "r²SCAN+rVV10 relaxation in VASP, 6 runs (113 to 115 atoms): 482 to 1,259 s each on 16 vCPUs (AMD EPYC, Intel Xeon).", "r²SCAN response to a field in VASP, with no result, 3 runs: 81 to 86 s each on 16 vCPUs (AMD EPYC).", "r²SCAN+rVV10 elastic constants in VASP, 6 runs (113 to 115 atoms): 1,056 to 1,531 s each on 16 vCPUs (AMD EPYC, Intel Xeon).", "HSE06 levels in VASP, 4 runs (113 to 115 atoms): 101 to 910 s each on 16 vCPUs (AMD EPYC).", "r²SCAN optical spectrum in VASP, 4 runs (113 to 115 atoms): 612 to 961 s each on 16 vCPUs (AMD EPYC).", "r²SCAN response to a field in VASP (113 atoms): 2,004 s on 16 vCPUs (AMD EPYC).", "r²SCAN+rVV10 force constants in VASP (113 atoms): 845 s on 16 vCPUs (AMD EPYC)."]}